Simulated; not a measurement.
{"film": "hydrogenated amorphous silicon nitride (SiN:H) with 20% H", "gas": "CH₄", "method": "Plane-wave PAW DFT in VASP 6.6.1, at Γ, in fixed periodic cells with one neutral molecule or atom of the gas. The learned potential PET-MAD-S 1.6, with D3, proposed the sites and paths, and chose the optimiser's steps. Any structure here was then relaxed on r²SCAN+rVV10's own forces, with a cutoff of 400 eV and VASP's standard PAW datasets for most non-metals. Those settings also gave the vibrations, and leave multiple bonds such as N₂'s about 1% too long. Energies are single points at those structures, with more accurate datasets and a cutoff of 600 eV, in r²SCAN+rVV10, rev-vdW-DF2, PBE0-D3(BJ) and r²SCAN. The last lacks long-range dispersion, and any of them may prefer another site or path than the first's. Spin is assumed to be absent. Energies have no zero-point or thermal term, unless they say so.", "cells": "The film is modelled by 5 periodic cells, with no surface, which were chosen from 12 for a low energy and a wide gap. Each was built from chosen groups, with no dangling bond, by Wooten, Winer and Weaire's bond switching on our own rough springs, at a chosen 2.5 g/cm³, so its chemistry is assumed, and a deposited film has more defects. The learned potential PET-MAD-S 1.6 then relaxed each, with or without a brief anneal, and kept whichever of 40 or more local disturbances lowered it, and r²SCAN+rVV10 relaxed it to zero stress. Relaxing them left one twofold N, in the fourth. This case tried 5 of them, with their atoms relaxed again in VASP.", "check_against_measurements": "This case has no verdict of its own. r²SCAN+rVV10's medians, with zero-point energy, were compared with measurements by marks that were set beforehand. For He, Ne, H₂, O₂, Ar and N₂ in plain, melt-quenched amorphous SiO₂ they're 0.07 eV from silica glass's heats of solution on average, and five bind too strongly. That passes the mark of 0.1 eV, but is 64% of their mean size, so it shows little more than that they're small. SiO₂ of ordinary density that was built by bond switching does the same.", "known_errors": "These are in r²SCAN+rVV10, with percentages of the values' mean size. A case's cells scatter by 0.12 eV (33%) on average, as a standard deviation, so a median of five is itself rough. In cells of 22 films, nearly all of light elements, eight k-points, relaxing at the final settings, or single points in a second code (our DFT code) each moved the value by at most 0.006 eV (under 2%) on average, as did eight copies of the cell with one molecule, in the learned potential. A harder search from another seed found a site more than 0.05 eV lower in 1 of 30 cells, by 0.38 eV (57% of that one).", "film_alone": {"atoms_in_a_cell": {"Si": 44, "N": 62, "H": 26}, "density_g_per_cm3": 2.52, "median_gap_at_Γ_eV": {"r²SCAN+rVV10": 4.0, "rev-vdW-DF2": 3.49, "PBE0-D3(BJ)": 5.73, "r²SCAN": 4.16}}, "definitions": "A cell's energy of solution is that of moving one molecule or atom from the vacuum to the lowest site found in that cell, and is negative where it binds. The gas has to stay whole, with no new covalent bond, though it may bind to a metal's ion, and H₂O, NH₃, HF and H₂ to any cation. The potential relaxed it from dozens of starts in each cell, and r²SCAN+rVV10 from the lowest few of those. A real film also has rare sites that cells so small lack, which could hold the first of a gas more tightly. The gas's vibrations are harmonic, with the film held. One whose force constant is negative or under 0.05 eV/Å² is listed as soft, and is raised to that wherever it's used. The film's strain energy is that of its atoms as they stand, with the gas taken away, minus the relaxed film's. Two of the film's atoms count as bonded up to 0.33 Å beyond their covalent radii's sum, but not a metal to a metal, Si or Ge, nor two cations that only share an edge. A bond is listed as broken or made only if their distance also changes by more than 0.5 Å.", "cells_with_a_value": 5, "free_gas_in_r²SCAN+rVV10": {"bonds_Å": [1.09, 1.09, 1.09, 1.09], "wavenumbers_per_cm": [1320, 1320, 1320, 1560, 1560, 3020, 3140, 3140, 3150]}, "median_energy_of_solution_eV": {"r²SCAN+rVV10": 0.29, "rev-vdW-DF2": 0.39, "PBE0-D3(BJ)": 0.2, "r²SCAN": 0.62}, "methods_with_dispersion_agree": {"on_the_sign": true, "spread_eV": 0.19, "as_a_percent_of_r²SCAN+rVV10's": 66}, "r²SCAN+rVV10's_median_with_the_gas's_zero-point_energy_eV": 0.39, "by_cell": {"cell 1": {"energy_above_the_free_gas_eV": {"r²SCAN+rVV10": 0.29, "rev-vdW-DF2": 0.39, "PBE0-D3(BJ)": 0.2, "r²SCAN": 0.62}, "r²SCAN+rVV10": {"zero-point_energy_above_the_free_gas's_eV": 0.1, "gas's_wavenumbers_per_cm": [140, 190, 240, 280, 320, 440, 1300, 1320, 1330, 1530, 1540, 3030, 3140, 3180, 3220], "gas's_bonds_Å": [1.083, 1.087, 1.09, 1.09], "nearest_contacts_Å": "H···H 1.76, H···H 2.01, H···H 2.01, H···H 2.06, H···H 2.14, H···H 2.19", "gas's_Bader_charge": -0.01, "from_its_centre_to_the_untouched_film's_nearest_atom_Å": 2.1, "film's_largest_move_Å": "H 0.23", "film's_strain_energy_eV": 0.15, "film's_bonds_changed": "none", "gas's_atoms_from_its_centre_Å": "C 0.00 0.00 0.00; H 0.39 0.96 0.33; H 0.39 -0.77 0.65; H 0.31 -0.19 -1.03; H -1.08 -0.01 0.07", "film's_atoms_within_4_Å_of_that_centre": "H 2.28 0.38 -0.06; H -1.04 1.36 1.77; H -0.15 2.22 -1.38; H -0.15 -2.53 -0.69; H -1.90 -1.71 -0.93; H -2.70 0.35 -0.52; N -1.85 1.90 1.48; N 0.75 -2.76 -1.09; H -1.56 -1.71 2.01; H 1.26 -1.90 2.07; N -1.06 2.64 -1.27; Si 3.27 -0.67 -0.10; Si -1.49 3.15 0.32; H 2.85 0.09 2.08; N 2.73 -2.08 0.84; N -3.24 0.87 -1.21; N 0.67 -1.99 2.91; Si -2.33 1.96 -2.16; H 2.97 2.02 -1.18; H 0.12 1.26 3.61; N -0.40 0.40 3.78; Si 2.04 -3.31 -0.12"}}, "cell 2": {"energy_above_the_free_gas_eV": {"r²SCAN+rVV10": 0.49, "rev-vdW-DF2": 0.64, "PBE0-D3(BJ)": 0.36, "r²SCAN": 0.81}, "r²SCAN+rVV10": {"zero-point_energy_above_the_free_gas's_eV": 0.12, "gas's_wavenumbers_per_cm": [160, 220, 310, 330, 380, 490, 1310, 1330, 1360, 1550, 1580, 3010, 3130, 3150, 3170], "gas's_bonds_Å": [1.086, 1.088, 1.089, 1.091], "nearest_contacts_Å": "H···H 1.91, H···H 1.91, H···H 1.96, H···H 2.02, H···H 2.06, H···N 2.09", "gas's_Bader_charge": -0.02, "from_its_centre_to_the_untouched_film's_nearest_atom_Å": 1.91, "film's_largest_move_Å": "H 0.47", "film's_strain_energy_eV": 0.22, "film's_bonds_changed": "none", "gas's_atoms_from_its_centre_Å": "C 0.00 0.00 0.00; H -0.81 0.17 -0.71; H -0.34 0.15 1.02; H 0.83 0.69 -0.18; H 0.33 -1.03 -0.10", "film's_atoms_within_4_Å_of_that_centre": "H -0.80 2.09 -0.07; H 1.38 -0.06 -1.85; H 2.00 -1.06 0.82; H -0.01 -2.14 1.60; N 2.11 -0.75 1.79; H -1.87 0.33 2.24; N 1.00 -0.38 -2.73; H -2.10 -2.03 0.36; N -0.87 2.81 -0.78; N -2.46 0.90 -1.77; H 1.97 2.41 -0.63; Si 0.91 -1.62 2.63; H 0.31 -3.24 -0.87; N -2.36 -0.53 2.44; H 0.44 2.31 2.64; Si -3.16 -1.37 1.15; Si 0.58 -2.12 -2.89; Si -1.71 2.35 -2.19; N -3.09 1.78 0.91; H -2.76 0.28 -2.52; Si -3.64 1.07 -0.54; H -0.90 -2.16 -3.04; N 0.01 -0.72 3.82; N 0.93 -3.38 -1.67; Si 0.53 0.92 -3.78"}}, "cell 3": {"energy_above_the_free_gas_eV": {"r²SCAN+rVV10": 0.39, "rev-vdW-DF2": 0.53, "PBE0-D3(BJ)": 0.27, "r²SCAN": 0.72}, "r²SCAN+rVV10": {"zero-point_energy_above_the_free_gas's_eV": 0.13, "gas's_wavenumbers_per_cm": [210, 230, 250, 400, 460, 500, 1310, 1330, 1350, 1540, 1550, 3010, 3140, 3150, 3170], "gas's_bonds_Å": [1.085, 1.088, 1.089, 1.092], "nearest_contacts_Å": "H···H 1.94, H···H 1.95, H···H 1.96, H···H 2.08, H···H 2.17, H···H 2.23", "gas's_Bader_charge": -0.02, "from_its_centre_to_the_untouched_film's_nearest_atom_Å": 2.09, "film's_largest_move_Å": "H 0.22", "film's_strain_energy_eV": 0.14, "film's_bonds_changed": "none", "gas's_atoms_from_its_centre_Å": "C 0.00 0.00 0.00; H -0.13 1.02 0.36; H 0.04 -0.69 0.84; H 0.94 -0.04 -0.53; H -0.81 -0.29 -0.67", "film's_atoms_within_4_Å_of_that_centre": "H 0.61 -1.90 -1.04; H 0.41 1.17 -2.14; H -1.90 0.09 1.61; H -0.33 0.99 2.29; H -1.71 1.95 -0.28; H 2.45 0.08 1.03; N 0.75 2.09 -1.87; N 2.31 0.97 1.52; H -2.87 0.09 -1.51; N -1.95 2.43 -1.16; N 0.22 1.39 3.04; Si -2.78 -1.07 1.67; N -0.33 -2.06 2.76; N -2.16 -2.56 0.96; Si 1.30 -3.16 -0.80; H 0.65 -1.87 2.98; Si 1.79 0.77 3.13; H -1.00 -1.78 -3.13; N -3.23 -0.83 -1.76; Si -0.56 3.26 -1.84; Si -0.73 -3.34 1.64; H 0.35 3.45 1.64; Si 2.56 2.16 -1.98"}}, "cell 4": {"energy_above_the_free_gas_eV": {"r²SCAN+rVV10": -0.44, "rev-vdW-DF2": -0.45, "PBE0-D3(BJ)": -0.48, "r²SCAN": -0.17}, "r²SCAN+rVV10": {"zero-point_energy_above_the_free_gas's_eV": 0.03, "gas's_wavenumbers_per_cm": ["soft", "soft", 100, 110, 140, 240, 1290, 1320, 1320, 1540, 1550, 2970, 3090, 3100, 3120], "gas's_bonds_Å": [1.093, 1.094, 1.096, 1.096], "nearest_contacts_Å": "H···H 2.21, H···H 2.32, H···H 2.43, H···H 2.65, H···H 2.67, H···N 2.86", "gas's_Bader_charge": -0.01, "from_its_centre_to_the_untouched_film's_nearest_atom_Å": 2.72, "film's_largest_move_Å": "H 0.02", "film's_strain_energy_eV": 0.0, "film's_bonds_changed": "none", "gas's_atoms_from_its_centre_Å": "C 0.00 0.00 0.00; H -0.39 -0.38 0.94; H 1.00 0.41 0.18; H -0.68 0.77 -0.37; H 0.06 -0.81 -0.73", "film's_atoms_within_4_Å_of_that_centre": "H 0.69 2.47 0.91; H 0.96 2.28 -1.19; H -0.38 -3.02 1.13; H 2.20 -0.62 -2.32; H -0.55 2.18 2.38; H 3.36 -0.19 0.18; H -2.49 -2.37 -0.26; H -2.34 -0.75 -2.65; N -2.83 -2.22 0.69; N 1.22 3.30 1.14; H -2.68 0.52 2.51; N 1.32 3.17 -1.51; N 2.87 1.43 2.17; N 1.04 -3.28 -1.82; N -2.84 1.77 -2.03; N -3.44 0.56 1.83; H -1.09 -2.23 -3.09"}}, "cell 5": {"energy_above_the_free_gas_eV": {"r²SCAN+rVV10": -0.4, "rev-vdW-DF2": -0.41, "PBE0-D3(BJ)": -0.43, "r²SCAN": -0.13}, "r²SCAN+rVV10": {"zero-point_energy_above_the_free_gas's_eV": 0.03, "gas's_wavenumbers_per_cm": ["soft", "soft", "soft", 110, 120, 160, 1300, 1300, 1310, 1530, 1540, 2990, 3110, 3120, 3130], "gas's_bonds_Å": [1.092, 1.092, 1.093, 1.094], "nearest_contacts_Å": "H···H 2.53, H···H 2.56, H···H 2.57, H···N 2.90, H···N 2.91, H···H 3.07", "gas's_Bader_charge": -0.01, "from_its_centre_to_the_untouched_film's_nearest_atom_Å": 3.08, "film's_largest_move_Å": "H 0.03", "film's_strain_energy_eV": 0.0, "film's_bonds_changed": "none", "gas's_atoms_from_its_centre_Å": "C 0.00 0.00 0.00; H -0.33 -0.83 0.63; H 1.01 0.29 0.30; H -0.69 0.84 0.14; H 0.02 -0.30 -1.05", "film's_atoms_within_4_Å_of_that_centre": "H 0.39 2.85 -1.03; H 1.34 2.61 1.35; H 0.28 -3.26 0.97; N 2.17 1.40 -2.53; H -1.67 -3.07 -1.01; H 1.31 1.64 -3.04; N 1.21 3.43 -0.88; N -3.26 -0.57 1.75; N -1.23 0.60 3.50; H -3.24 0.60 -1.86; H 0.92 -0.90 3.58; N 1.86 -1.34 -3.04; N -1.25 -2.30 2.96"}}}, "run_times": ["r²SCAN+rVV10 relaxation and vibrations of the free gas, in VASP (5 atoms): 632 s on 16 vCPUs (Intel Xeon).", "single points in r²SCAN+rVV10, then rev-vdW-DF2, then r²SCAN, then PBE0-D3(BJ), in VASP, 16 runs (5 to 137 atoms): 166 to 2,034 s each on 16 vCPUs (AMD EPYC, Intel Xeon).", "r²SCAN+rVV10 relaxation of the film alone, in VASP, 9 runs (132 atoms): 137 to 911 s each on 16 vCPUs (AMD EPYC, Intel Xeon).", "the search for sites and paths with the learned potential PET-MAD-S 1.6, 5 runs (137 atoms): 3,854 to 5,885 s each on 16 vCPUs (AMD EPYC).", "r²SCAN+rVV10 relaxation of the gas at a site, in VASP, 11 runs (137 atoms): 112 to 791 s each on 16 vCPUs (AMD EPYC, Intel Xeon).", "r²SCAN+rVV10 search for the saddle at a top, in VASP, 14 runs (137 atoms): 261 to 1,312 s each on 16 vCPUs (AMD EPYC, Intel Xeon).", "r²SCAN+rVV10 relaxations from both sides of the highest top, in VASP, 5 runs (137 atoms): 1,045 to 2,536 s each on 16 vCPUs (AMD EPYC, Intel Xeon).", "single points in r²SCAN+rVV10, in VASP, 10 runs (132 atoms): 200 to 290 s each on 16 vCPUs (AMD EPYC, Intel Xeon).", "r²SCAN+rVV10 vibrations of the gas in the held film, in VASP, 10 runs (137 atoms): 1,148 to 1,817 s each on 16 vCPUs (AMD EPYC, Intel Xeon)."]}